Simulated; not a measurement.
{"formula": "MgHg4S5", "space_group": "I-4m2", "property": "Seebeck coefficient against doping and temperature", "of": {"carriers": "electrons"}, "method": {"name": "Boltzmann equation at a constant relaxation time, on r²SCAN's bands with spin–orbit coupling and without rVV10", "program": "The DFT code and BoltzTraP2 26.3.1", "known_error": "In our tests on 18 doped crystals with gaps under 1 eV in r²SCAN, it missed 76 measured coefficients by 24 μV/K in the median, and nine in ten by under 100. Our checks add no k-points between the lines that a note describes, so a value can occasionally be off by several times what they show, above all where many bands cross near an edge, as in a supercell."}, "notes": ["The undoped values hang on the gap, and the coefficient above all on the assumption that electrons and holes have the same relaxation time. At 300 K they hold only for a perfect crystal, since a real one's defects can outnumber so few carriers.", "Each mass is that of one parabolic band with as many electrons and the same conductivity or Seebeck coefficient. Those are of the electrons alone, and count the undoped crystal's own among them.", "The values without an axis are for grains of all orientations side by side.", "While one sign of carrier conducts, the coefficient depends on how the relaxation time changes with energy, and not on its length. The second set of values has scattering in proportion to the density of states, which in doped crystals missed measurements by more, nearly always falling short, and sometimes had the wrong sign.", "The highest power factor is sought among the dopings of 10¹⁷ to 10²¹ per cm³ that give the coefficient the carriers' own sign, and leave the Fermi level within 0.5 eV of the gap.", "Doping only moves the Fermi level in the static crystal's bands, which is crude at 10²¹ per cm³. Phonon drag and polarons are left out, and whether the crystal can be so doped or so heated isn't calculated."], "caution": "Some of these results are doubtful; see the notes after them.", "values": {"net_doping_per_cm3": [1e+18, 1e+19, 1e+20, 1e+21], "seebeck_coefficient_microvolt_per_K": {"300 K": [-177, -61, null, null], "600 K": [-249, -117, -42, null], "900 K": [-182, -157, -62, null]}, "seebeck_coefficient_with_scattering_by_density_of_states_microvolt_per_K": {"300 K": [-121, -19, null, null], "600 K": [-190, -51, 6, null], "900 K": [-160, -83, 3, null]}, "seebeck_coefficient_by_axis_microvolt_per_K": {"a": {"300 K": [-177, -60, null, null], "600 K": [-245, -117, -46, null], "900 K": [-169, -156, -69, null]}, "c": {"300 K": [-179, -62, null, null], "600 K": [-259, -118, -29, null], "900 K": [-221, -159, -39, null]}}, "conductivity_over_relaxation_time_1e18_per_ohm_m_s": {"300 K": [0.31, 2.2, null, null], "600 K": [0.3, 2.1, 11, null], "900 K": [0.74, 2.0, 11, null]}, "conductivity_over_relaxation_time_by_axis_1e18_per_ohm_m_s": {"a": {"300 K": [0.33, 2.4, null, null], "600 K": [0.32, 2.2, 12, null], "900 K": [0.82, 2.1, 12, null]}, "c": {"300 K": [0.25, 1.9, null, null], "600 K": [0.24, 1.7, 8.9, null], "900 K": [0.59, 1.6, 8.1, null]}}, "undoped_seebeck_coefficient_microvolt_per_K": {"300 K": -513, "600 K": -254, "900 K": -173}, "undoped_seebeck_coefficient_with_scattering_by_density_of_states_microvolt_per_K": {"300 K": -578, "600 K": -267, "900 K": -172}, "undoped_seebeck_coefficient_by_axis_microvolt_per_K": {"a": {"300 K": -488, "600 K": -234, "900 K": -155}, "c": {"300 K": -582, "600 K": -310, "900 K": -225}}, "undoped_conductivity_over_relaxation_time_1e18_per_ohm_m_s": {"300 K": 0.0013, "600 K": 0.12, "900 K": 0.66}, "undoped_conductivity_over_relaxation_time_by_axis_1e18_per_ohm_m_s": {"a": {"300 K": 0.0015, "600 K": 0.14, "900 K": 0.73}, "c": {"300 K": 0.001, "600 K": 0.098, "900 K": 0.51}}, "undoped_carriers_of_each_sign_per_cm3": {"300 K": 3800000000000000.0, "600 K": 4.4e+17, "900 K": 2.9e+18}, "fermi_level_above_the_conduction_band_bottom_eV": {"300 K": [0.03, 0.17, null, null], "600 K": [-0.02, 0.15, 0.5, null], "900 K": [0.0, 0.12, 0.48, null]}, "conductivity_mass_in_electron_masses": {"300 K": [0.092, 0.13, null, null], "600 K": [0.11, 0.14, 0.25, null], "900 K": [0.14, 0.15, 0.26, null]}, "seebeck_mass_in_electron_masses": {"300 K": [0.079, 0.096, null, null], "600 K": [0.088, 0.1, 0.15, null], "900 K": [0.1, 0.11, 0.15, null]}, "highest_power_factor_over_relaxation_time_1e10_W_per_m_K2_s": {"300 K": 1.0, "600 K": 2.8, "900 K": 5.2}, "doping_at_that_power_factor_per_cm3": {"300 K": 2e+18, "600 K": 8e+18, "900 K": 2e+19}, "seebeck_coefficient_at_that_power_factor_microvolt_per_K": {"300 K": -134, "600 K": -127, "900 K": -119}, "gap_of_these_bands_eV": 0.36}, "structure": {"cell": {"a": 4.144, "c": 29.047}, "sites": [["Mg", "2a", 0, 0, 0], ["Hg", "4e", 0, 0, 0.1988], ["Hg", "4e", 0, 0, 0.4037], ["S", "2c", 0, 0.5, 0.25], ["S", "4f", 0, 0.5, 0.0448], ["S", "4f", 0, 0.5, 0.6476]], "relaxed_in": "r²SCAN+rVV10", "starting_structure": "a calculated one, made by putting other elements into a structure from the Materials Project or the Crystallography Open Database and relaxing it with the learned potential PET-OMat"}, "ground_state": {"method": "r²SCAN+rVV10", "program": "dft", "energy_above_hull_meV_per_atom": 50, "magnetic_order": "none"}, "notes_on_the_results": {"notes": ["The undoped crystal's own electrons and holes change the coefficient by 10 μV/K or more up to 10¹⁸ per cm³ at 600 K and up to 10¹⁸ at 900 K, and the second set's often at heavier doping and lower temperature too. Those values hang on the gap, and on giving electrons and holes the same relaxation time. r²SCAN usually makes a gap too narrow. HSE06 gives these bands a gap of 0.94 eV.", "The bands have a gap of 0.36 eV, against a gap of 0.41 eV without spin–orbit coupling.", "The sums count the calculated bands' states within 1.2 eV of the band edges, with BoltzTraP2's limit on the Fermi function's argument (fd._FD_XMAX) set to 60. For the second set, our script finds the mean squared velocity at each energy in bins of 0.005 meV, on up to eight randomly shifted k-meshes.", "BoltzTraP2 interpolated the bands from 207 k-points that symmetry leaves distinct, and misses further points near the edges by about 1 meV. The crystal's lattice planes lie up to 14.5 Å apart, so each k-point near a band edge was put on a line of 12 across the zone, at right angles to those planes. As a check, the sums were repeated with lines of half as many, and with a Fourier series that is smoother from one line to the next, each time with other random shifts. That changes the given tables of Seebeck coefficients and conductivities by 1% or less, with a coefficient's size taken as at least 86 μV/K and at most 500.", "A null Seebeck coefficient at one doping is where the Fermi level would lie over 0.5 eV beyond the gap, which wasn't calculated.", "The remaining notes are on the crystal's structure and ground state.", "In r²SCAN+rVV10, a gap as narrow as this crystal's is often half the real one, or less."]}, "run_times": {"this_property": ["r²SCAN single point, 2 runs (10 atoms): 4 s (49 k-points) and 10 s (243 k-points) on 4 vCPUs (AMD EPYC 9R45).", "r²SCAN single point with band energies, 2 runs (10 atoms, 128 k-points): 8 s (bands at 3 k-points) and 31 s (bands at 74 k-points) on 4 vCPUs.", "r²SCAN+SOC single point with band energies, 4 runs (10 atoms, 81 k-points): from 13 s (bands at 3 k-points) to 29 s (bands at 55 k-points) on 16 vCPUs (AMD EPYC), summing to 84 s.", "r²SCAN+SOC single point with band energies (10 atoms, 81 k-points, bands at 129 k-points): 3.1 min on 4 vCPUs (Intel Xeon).", "BoltzTraP2, band interpolation and Boltzmann transport, 3 runs (10 atoms, 16 bands): from 26 s to 35 s (both of those: 207 irreducible k-points) on 4 vCPUs (AMD EPYC), summing to 89 s.", "Together these used 44 vCPU-minutes."]}}